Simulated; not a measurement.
{"formula": "FeSe", "space_group": "Cmme", "property": "relaxed structure and ground state", "method": {"name": "LAK", "program": "VASP 6.6.1", "in_general": "The crystal is relaxed with density functional theory in VASP, a plane-wave PAW code, using LAK, a meta-GGA functional, with spin. DFT starts from a learned potential's guess (PET-MAD or PET-OMat) where that lies near the starting structure, and from the starting structure too where the guess goes far. A few collinear magnetic orders are tried wherever a moment survives, and the relaxation keeps the starting symmetry unless such an order lowers it. All this is at 0 K, for perfectly ordered crystals, without zero-point energy, spin–orbit coupling, a Hubbard U or long-range dispersion forces. VASP gives the energies, forces and stresses, and our own optimiser moves the atoms and the cell, with the stress corrected for the finite cutoff."}, "caution": "Some of these results are doubtful; see the notes after them.", "values": {"volume_Å3_per_atom": 23.53, "density_g_per_cm3": 4.76, "formation_energy_eV_per_atom": -0.406, "band_gap_eV": 0.97, "least_direct_gap_eV": 1.02, "magnetic_order": "antiferromagnetic", "net_spin_moment_μB_per_formula_unit": 0.0, "largest_atomic_spin_moment_μB": 3.26}, "structure": {"cell": {"a": 5.542, "b": 5.884, "c": 5.773}, "sites": [["Fe", "4a", 0.25, 0, 0], ["Se", "4g", 0, 0.25, 0.2477]], "relaxed_in": "LAK", "starting_structure": "a measured one from the Crystallography Open Database", "before_relaxation": {"space_group": "P4/nmm", "origin_choice": 2, "cell": {"a": 3.774, "c": 5.522}, "sites": [["Fe", "2a", 0.75, 0.25, 0], ["Se", "2c", 0.25, 0.25, 0.2653]]}}, "measured": ["Measured at 295 K, in space group P4/nmm: a = 3.774 Å and c = 5.522 Å (Greenfield et al., Chemistry of Materials, 2014; COD 4002152). The relaxed volume is 19.7% larger. The relaxed crystal is less symmetric than the measured one: its cell's shape differs by strains of up to 3.8%, and its atoms are displaced by up to 0.10 Å."], "notes_on_the_results": {"notes": ["Relaxed FeSe: space group Cmme, 4 atoms in the primitive cell, 23.53 Å³ per atom, 4.76 g/cm³", "The crystal began in space group P4/nmm with 4 atoms in the primitive cell, and lost some of that symmetry.", "Neighbours: Fe has 4 Se at 2.48 Å and 4 Fe (2 at 2.77 and 2 at 2.94 Å) [FeSe₄ tetrahedron]. Se has 4 Fe at 2.48 Å.", "The strongest bonds, judged by their lengths, form layers, and the shortest contact between those is Se–Se at 4.02 Å.", "DFT ends in this structure both from the starting structure and from a learned potential's guess.", "Formation energy: −0.406 eV per atom, from ferromagnetic bcc Fe (space group Im-3m) and trigonal Se (space group P3_121).", "Magnetism: undecided, since the states that were compared may fill their orbitals differently. The results here are for the one that ends lowest, which is antiferromagnetic, with no net moment. Spins are parallel out to 2.77 Å, and opposed in all of the Fe–Fe pairs at 2.94 Å and in all at 4.04 Å. The moments within atomic spheres, whose radii are about 0.4 of each atom's shortest bond and so grow with it, are Fe ±3.26 μB.", "This is the lowest state found from ten collinear starts. On the structure relaxed from parallel spins, rougher runs with fewer k-points give the states these energies in meV per Fe, by the share of Fe–Fe pairs that are opposed: half at 2.86 Å, all at 4.04 Å and half at 5.89 Å, −197; this order (half at 2.86 Å, all at 4.04 Å and all at 5.89 Å), −197; half at 2.86 Å, all at 4.04 Å and none at 5.89 Å, −196; half at 2.86 Å, half at 4.04 Å and none at 5.89 Å, −82; parallel, 0; all at 2.86 Å, none at 4.04 Å and all at 5.89 Å, +277. With each relaxed and with the full k-points, this state lies 234 meV per Fe below parallel spins. The order that is lowest in the list has no final run to set against this one, so the pattern of the opposed spins is in doubt. The list leaves out further states, from −81 up. In the list, the states at 0 and +277 are metals.", "Parallel spins stay a metal, where this order has a gap. They may have missed a filling of the orbitals that would give them one too, so the difference between the two may not be a coupling of the spins, and isn't counted as one.", "Band gap (LAK): 0.97 eV, indirect. The least direct gap is 1.02 eV. That is in the zone of the magnetic cell, which is twice as large as the crystal's primitive cell and folds its bands."], "on_the_method": {"caveats": ["Parallel spins stay a metal, where this order has a gap. They may have missed a filling of the orbitals that would give them one too, so the difference between the two may not be a coupling of the spins, and isn't counted as one.", "The order that is lowest in the list has no final run to set against this one, so the pattern of the opposed spins is in doubt."]}}, "run_times": {"this_calculation": ["VASP, LAK single point, 12 runs (light settings): from 68 s (4 atoms, 75 k-points, spin-polarised) to 13 min (8 atoms, 128 k-points, spin-polarised) on 4 vCPUs (AMD EPYC), summing to 79 min.", "VASP, LAK single point (16 atoms, 64 k-points, spin-polarised, light settings): 5.9 min on 16 vCPUs (Intel Xeon).", "The learned potential PET-OMat, finite-difference Hessian to precondition DFT's relaxation, 7 runs: from 7 s to 9 s (both of those: 4 atoms) on 4 vCPUs (Intel Xeon), summing to 56 s.", "VASP, LAK relaxation, 5 runs (spin-polarised): from 6.9 min (4 atoms, 192 k-points, 5 steps) to 21 min (8 atoms, 120 k-points, 4 steps) on 16 vCPUs, summing to 62 min.", "VASP, LAK relaxation, 2 runs (4 atoms, spin-polarised): 9.4 min (72 k-points, 5 steps) and 13 min (96 k-points, 8 steps) on 4 vCPUs (AMD EPYC).", "VASP, LAK single point with band energies (8 atoms, 120 k-points, bands at 134 k-points, spin-polarised): 12 min on 16 vCPUs (Intel Xeon).", "Together these used 28 vCPU-hours."]}}